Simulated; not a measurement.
{"formula": "La4PdAgAu2", "space_group": "R-3m", "property": "Mössbauer parameters", "of": {"nucleus": "197Au"}, "method": {"name": "r²SCAN", "program": "dft", "known_error": "Those of linear gold(I) were 11 to 38% too small, and those of square-planar gold(III) up to 1.9 mm/s off, most of all where the measured one is near zero."}, "notes": ["Spin–orbit coupling is left out, which can move the gradients at and beside Au. In our tests it moved some heavy elements' by next to nothing, and Bi's in Bi₂Se₃ by over half.", "The line was fitted to shifts from −1.47 to +2.45 mm/s, so one outside that range may be further off."], "structure": {"cell": {"a": 5.316, "c": 25.978}, "sites": [["La", "6c", 0, 0, 0.12], ["La", "6c", 0, 0, 0.3699], ["Pd", "3a", 0, 0, 0], ["Ag", "3b", 0, 0, 0.5], ["Au", "6c", 0, 0, 0.243]], "relaxed_in": "r²SCAN", "starting_structure": "a calculated one from the Alexandria database"}, "values": {"sites": {"Au": {"isomer_shift_mm_per_s": null, "quadrupole_splitting_mm_per_s": 0.15, "Vzz_1e21_V_per_m2": 1.41, "asymmetry": 0, "Vzz_axis": "along c (towards a neighbouring La)"}}}, "ground_state": {"method": "r²SCAN", "program": "dft", "energy_above_hull_meV_per_atom": 54, "magnetic_order": "none"}, "notes_on_the_results": {"notes": ["The parameters are for atoms at rest. Velocities are for the γ ray of 77.3 keV. The splitting has the sign of eQVzz, for the ground level's tabulated quadrupole moment Q of +547 mb (Stone, IAEA, INDC(NDS)-0833, 2021).", "At Au the isomer shift comes out as +6.60 mm/s.", "By Löwdin's projections in the DFT code, Au's d orbitals hold 9.58 electrons, and dxy + dx²−y² − (dxz + dyz)/2 − dz² is 0.00, with z along the axis of Vzz. These counts move charge from anions to cations, so they compare only between sites with like neighbours, and to about 0.03 electron. A positive imbalance makes Vzz more positive, but uneven p orbitals, which aren't counted, often outweigh it.", "The isomer shift is against a source in Pt, from the density at the nucleus by a straight line that is fitted to the measured shifts of 12 sites. It misses those by nearly a fifth of their range, so the shift isn't given as a value."]}, "run_times": {"this_property": ["r²SCAN single point with electric field gradients (8 atoms, 2,048 k-points): 2.9 min on 4 vCPUs (Intel Xeon).", "r²SCAN single point with electric field gradients on a coarser k-mesh as a check (8 atoms, 864 k-points): 2.1 min on 4 vCPUs (Intel Xeon).", "r²SCAN single point (8 atoms, 500 k-points): 29 s on 4 vCPUs (AMD EPYC).", "Together these used 22 vCPU-minutes."]}}